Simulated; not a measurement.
{"title": "On GaF₃(01-12) at its fivefold site, BCl₃ hands one Cl to one Ga atom, and leaves with one of the surface's halogen atoms", "sort": "barrier of a ligand exchange", "process": "A model of a step in thermal atomic layer etching. Materials and reagents are varied systematically, so this pair needn't be a known or workable etch.", "equation": "F* + BCl₃ → Cl* + BFCl₂", "notation": "A star marks what is bound to the surface. Each gas is the one written molecule, though some would condense or form dimers, as those of Al and Ga do strongly.", "surface": "GaF₃(01-12) at its fivefold site. The reacting atom is one of the top Ga atoms, chosen for its low coordination. It starts with 5 F as neighbours, of which no F is terminal. Only paths that hand the ligand to that atom were searched.", "series": [{"series": "On fluorides and fluorinated surfaces, BCl₃ hands one Cl to a metal atom, and leaves with one of the surface's halogen atoms", "what_changes": "the surface", "here": "GaF₃(01-12) at its fivefold site"}, {"series": "On surfaces of GaF₃, BCl₃ hands one Cl to a metal atom, and leaves with one of the surface's halogen atoms", "what_changes": "the face or the site", "here": "GaF₃(01-12) at its fivefold site"}, {"series": "On the fivefold site of the (01-12) face of a trifluoride of corner-sharing octahedra, BCl₃ hands one Cl to a metal atom, and leaves with one of the surface's halogen atoms", "what_changes": "the compound", "here": "GaF₃"}, {"series": "On GaF₃(01-12) at its fivefold site, a reagent hands one Cl to one Ga atom, and leaves with one of the surface's halogen atoms", "what_changes": "the reagent", "here": "BCl₃"}, {"series": "On GaF₃(01-12) at its fivefold site, MCl₃ hands one Cl to one Ga atom, and leaves with one of the surface's halogen atoms", "what_changes": "the central atom M", "here": "B"}, {"series": "On GaF₃(01-12) at its fivefold site, a compound of B hands one Cl to one Ga atom, and leaves with one of the surface's halogen atoms", "what_changes": "the ligands that stay", "here": "BCl₃"}, {"series": "On GaF₃(01-12) at its fivefold site, BCl₃ hands one Cl after another to one Ga atom", "what_changes": "the number that the atom has already", "here": 0}, {"series": "On GaF₃(01-12) at its fivefold site, BL₃ hands one L to one Ga atom, and leaves with one of the surface's halogen atoms", "what_changes": "the ligand L", "here": "Cl"}], "method": {"slab": "The slab was cut from the crystal, at r²SCAN+rVV10's lattice, as a stoichiometric and nonpolar one whose ending the learned potential PET-MAD chose. Both its sides were relaxed in r²SCAN+rVV10 before its lowest atoms were held. For this record DFT relaxed all but the 56 held atoms of the slab's 192 (Ga₄₈F₁₄₄), in a periodic cell of 14.21 by 14.21 Å at 86° (2.01 nm²) that is 27.5 Å high.", "dft": "Plane-wave PAW DFT, with a cutoff of 570 eV (around which the plane waves fade out), the Γ point alone, Gaussian smearing of 0.02 eV and a dipole correction. Each gas is one molecule in a box, at the same cutoff. Structures were converged on r²SCAN+rVV10's own forces, to 0.03 eV/Å unless a doubt says otherwise, by our optimiser, in which a learned potential only chooses the next point. Each energy is then a single point with a search for lower electronic states, magnetic ones included. The values in HSE06-D3(BJ), rev-vdW-DF2, RPBE and ωB97M-V are such single points on r²SCAN+rVV10's structures, and not those methods' own minima or saddles. RPBE has no dispersion term, so can put a state that dispersion binds, as it does a large adsorbed molecule, far too high.", "search": "Paths were searched with the potential PET-MAD (PET-MAD-S 1.6, learned from r²SCAN without spin), with D3(BJ) added. From 48 choices of reacting atoms it relaxed 259 poses with the bonds half made, tried to climb from 35 of them to saddles, and drove the bonds from 20 other starts, and found 42 paths, repeats included. The choices were of these sorts: B goes to a terminal F that isn't bonded to that Ga atom; B goes to a bridging F of the same Ga atom; B goes to a bridging F that isn't bonded to that Ga atom. 2 of the lowest paths were then tried in DFT. The record gives one that runs downhill from the gas if there is one, and otherwise the lowest, preferring those without side reactions. Each saddle has a negative curvature in DFT, and was followed down on both sides. A lower path, or another reaction altogether, may exist. Where a path's products lie above its saddle, it was ranked mostly by their energy in the potential. The chosen path began with the reagent's centre already on the anion, so DFT also sought the way there, by drawing that bond apart. The potential also searched for deeper bound states, from about 30 starts in which the ligand had already passed.", "zero_point_terms": "They are harmonic, from the vibrations of 12 atoms at and around the reacting bonds, with all the others held.", "warnings": "The optimiser's points go through the program's interface for dynamics, which can warn of a trajectory's energy whenever the search jumps to an unrelated structure. A real change of electronic state at a given structure shows against its single point, and is then listed as a doubt."}, "known_errors": ["This sort missed our check against the temperatures at which chlorosilanes begin to exchange Cl for F on fluoride powders, which tests only an order. Over 14 cases, the path's highest point over the free reagent in r²SCAN+rVV10 put 16 of 22 like pairs (73%) in the measured order, where the mark was 75% and chance gives 50%. No other reagent or sort of surface was tested. Si(CH₃)₄, which doesn't react, lay above SiCl₄ on 5 of the 5 fluorides that have both values, where the mark was 5 of 6. No single step's measured barrier was found.", "A search with twice the effort and another seed led DFT to a highest saddle or a product over 0.1 eV lower in 8 of 28 repeated cases (by up to 1.19 eV), and to another sort of outcome in 3. On bare oxides alone, it found a lower one in 4 of 7. A finer k-mesh changed 14 cases' energies by 0.003 eV on average (0.4% of their mean size), and by at most 0.01.", "Molecules and crystals passed our check of the changes between like cases, against measured or tabulated enthalpies, which include the vibrations that these energies lack. r²SCAN+rVV10's mean errors, with their shares of the enthalpies' mean size, were 0.17 eV (5%) for 19 sublimations of halides, 0.10 eV (9%) for 13 gaseous dimers and adducts, 0.31 eV (33%) for 9 gas reactions that each exchange two to four F for Cl (half of it from InF₃ alone) and 0.33 eV (35%) for 4 reactions that form gaseous acetylacetonates. In the first two groups its values mostly lie above the enthalpies. On r²SCAN+rVV10's structures the four shares were 4, 8, 50 and 52% in HSE06-D3(BJ); 11, 10, 39 and 46% in rev-vdW-DF2; 43, 42, 41 and 53% in RPBE; 4, 5, 35 and 24% in ωB97M-V.", "Energies are electronic ones, extrapolated to no smearing, with no zero-point, thermal or entropy terms and no spin–orbit coupling. They hold for this slab and coverage, and the slab's size wasn't varied for this case."], "doubts": ["Some of these results are doubtful; see the notes after them."], "reacting_bonds": {"site_and_mechanism": "B goes to a terminal F that isn't bonded to that Ga atom", "bonds_to_form": ["Cl196–Ga44", "B193–F183"], "bonds_to_break": ["B193–Cl196"]}, "outcome": "One saddle was found on the path. This path's largest rise is from the path's start to the products apart. Off this path, a larger rise is the leaving molecule's desorption (with any later settling of the surface), after the exchange, from the most strongly bound state that a separate search found.", "values": [{"quantity": "barrier", "definition": "The energy of the saddle less that of the path's start.", "eV": {"r²SCAN+rVV10": 0.17, "HSE06-D3(BJ)": 0.19, "rev-vdW-DF2": 0.13, "RPBE": 0.05, "ωB97M-V": 0.13}, "agreement": "The slab's 4 methods with dispersion span 0.06 eV, or 35% of r²SCAN+rVV10's value.", "zero_point_term_to_add_eV": {"r²SCAN+rVV10": 0.0}}, {"quantity": "saddle's energy from the gas", "definition": "The energy of the saddle less that of the reactants apart. It's negative where the saddle lies below the gas's level.", "eV": {"r²SCAN+rVV10": -0.99, "HSE06-D3(BJ)": -0.84, "rev-vdW-DF2": -0.72, "RPBE": 0.18, "ωB97M-V": -1.0}, "agreement": "The slab's 4 methods with dispersion agree on the sign, and span 0.28 eV, or 28% of r²SCAN+rVV10's value. RPBE, without dispersion, has the opposite sign to r²SCAN+rVV10.", "zero_point_term_to_add_eV": {"r²SCAN+rVV10": 0.03}}, {"quantity": "reverse barrier", "definition": "The energy of the saddle less that of the path's end.", "eV": {"r²SCAN+rVV10": 0.09, "HSE06-D3(BJ)": 0.03, "rev-vdW-DF2": 0.06, "RPBE": -0.07, "ωB97M-V": 0.07}, "agreement": "The slab's 4 methods with dispersion span 0.06 eV. RPBE, without dispersion, has the opposite sign to r²SCAN+rVV10.", "zero_point_term_to_add_eV": {"r²SCAN+rVV10": -0.01}}, {"quantity": "largest rise", "definition": "Each method's own largest rise from one state to a later one, between the reactants and the products, among the path's states that it calculated. In r²SCAN+rVV10 it's from the path's start to the products apart.", "eV": {"r²SCAN+rVV10": 0.34, "HSE06-D3(BJ)": 0.19, "rev-vdW-DF2": 0.13, "RPBE": 0.25, "ωB97M-V": 0.26}, "agreement": "The slab's 4 methods with dispersion span 0.21 eV, or 62% of r²SCAN+rVV10's value.", "zero_point_term_to_add_eV": {"r²SCAN+rVV10": -0.01}}, {"quantity": "adsorption energy", "definition": "The energy of the path's start less that of the reactants apart. It's negative where the gas binds. That state is a chemically bound adduct, with B193–F183 formed. Only places near the reacting sites were searched.", "eV": {"r²SCAN+rVV10": -1.16, "HSE06-D3(BJ)": -1.03, "rev-vdW-DF2": -0.85, "RPBE": 0.14, "ωB97M-V": -1.13}, "agreement": "The slab's 4 methods with dispersion agree on the sign, and span 0.31 eV, or 27% of r²SCAN+rVV10's value. RPBE, without dispersion, has the opposite sign to r²SCAN+rVV10.", "zero_point_term_to_add_eV": {"r²SCAN+rVV10": 0.03}}, {"quantity": "reaction energy", "definition": "The energy of the products apart less that of the reactants apart. It's negative where the step releases energy. The surface after was relaxed from this path's end, and may not be in its lowest form.", "eV": {"r²SCAN+rVV10": -0.82, "HSE06-D3(BJ)": -0.85, "rev-vdW-DF2": -0.79, "RPBE": -0.66, "ωB97M-V": -0.87}, "agreement": "The slab's 4 methods with dispersion agree on the sign, and span 0.08 eV, or 10% of r²SCAN+rVV10's value. RPBE, without dispersion, has the same sign as r²SCAN+rVV10.", "zero_point_term_to_add_eV": {"r²SCAN+rVV10": 0.02}}, {"quantity": "reaction energy before anything leaves", "definition": "The energy of the path's end less that of the reactants apart.", "eV": {"r²SCAN+rVV10": -1.08, "HSE06-D3(BJ)": -0.87, "rev-vdW-DF2": -0.78, "RPBE": 0.25, "ωB97M-V": -1.07}, "agreement": "The slab's 4 methods with dispersion agree on the sign, and span 0.30 eV, or 28% of r²SCAN+rVV10's value. RPBE, without dispersion, has the opposite sign to r²SCAN+rVV10.", "zero_point_term_to_add_eV": {"r²SCAN+rVV10": 0.04}}, {"quantity": "desorption energy of what leaves", "definition": "The energy of the products apart less that of the path's end. It includes the surface's relaxation afterwards, and no barrier to it was searched for.", "eV": {"r²SCAN+rVV10": 0.26, "HSE06-D3(BJ)": 0.02, "rev-vdW-DF2": -0.01, "RPBE": -0.91, "ωB97M-V": 0.2}, "agreement": "The slab's 4 methods with dispersion lie on both sides of zero, and span 0.27 eV, or 104% of r²SCAN+rVV10's value. RPBE, without dispersion, has the opposite sign to r²SCAN+rVV10.", "zero_point_term_to_add_eV": {"r²SCAN+rVV10": -0.03}}, {"quantity": "energy of the deepest bound state that a separate search found", "definition": "From the reactants apart. The potential proposed it, and DFT relaxed it. The way into it wasn't calculated. In it the exchange is done, and the molecule that is to leave is still adsorbed. It has the bonds Ga29–Cl195 2.32, Ga45–Cl196 2.14, F177–B193 1.49, F183–B193 1.33, B193–Cl194 1.77 and B193–Cl195 2.02 Å.", "eV": {"r²SCAN+rVV10": -2.08, "HSE06-D3(BJ)": -1.94, "rev-vdW-DF2": -1.72, "RPBE": -0.69, "ωB97M-V": -2.06}, "agreement": "The slab's 4 methods with dispersion agree on the sign, and span 0.36 eV, or 17% of r²SCAN+rVV10's value. RPBE, without dispersion, has the same sign as r²SCAN+rVV10."}, {"quantity": "rise from that state", "definition": "The energy of the leaving gas and the surface after the step, less that state's. It is the leaving molecule's desorption (with any later settling of the surface), after the exchange, from the most strongly bound state that a separate search found. It matters only if the molecule reaches that state. The other values count from the path's own states.", "eV": {"r²SCAN+rVV10": 1.26, "HSE06-D3(BJ)": 1.09, "rev-vdW-DF2": 0.93, "RPBE": 0.03, "ωB97M-V": 1.19}, "agreement": "The slab's 4 methods with dispersion span 0.33 eV, or 26% of r²SCAN+rVV10's value."}], "rate_constants": {"about": "log₁₀ of rates in s⁻¹ over one saddle at one site, by harmonic transition-state theory. Each takes its method's energies, and r²SCAN+rVV10's quantum vibrations of the atoms that the zero-point terms cover, with those under 50 cm⁻¹ raised to that. The spread is that of the methods with dispersion. It isn't the whole error, since tunnelling, other paths, anharmonic motion and the other atoms' entropy are left out. None is given where a barrier is too low for the theory, or from a molecule that the method binds by under 3kT. They haven't been checked against measurements, and aren't rates of growth or etching.", "tables": [{"of": "From the path's start over the saddle. The molecule can desorb instead, so this doesn't rank gases by how readily they react. The products lie above this saddle, so the whole step can be far slower.", "rates": [{"celsius": 150, "log10_per_second": {"r²SCAN+rVV10": 10.9, "HSE06-D3(BJ)": 10.6, "rev-vdW-DF2": 11.3, "RPBE": null, "ωB97M-V": 11.3}, "spread_in_decades": 0.7}, {"celsius": 250, "log10_per_second": {"r²SCAN+rVV10": 11.3, "HSE06-D3(BJ)": 11.1, "rev-vdW-DF2": 11.7, "RPBE": null, "ωB97M-V": 11.7}, "spread_in_decades": 0.6}, {"celsius": 350, "log10_per_second": {"r²SCAN+rVV10": 11.6, "HSE06-D3(BJ)": 11.4, "rev-vdW-DF2": 11.9, "RPBE": null, "ωB97M-V": 11.9}, "spread_in_decades": 0.5}]}, {"of": "Backwards from the path's end over the saddle. The molecule can desorb instead, so this doesn't rank gases by how readily they react.", "rates": [{"celsius": 150, "log10_per_second": {"r²SCAN+rVV10": 11.5, "HSE06-D3(BJ)": null, "rev-vdW-DF2": null, "RPBE": null, "ωB97M-V": 11.7}}, {"celsius": 250, "log10_per_second": {"r²SCAN+rVV10": 11.7, "HSE06-D3(BJ)": null, "rev-vdW-DF2": null, "RPBE": null, "ωB97M-V": 11.8}}, {"celsius": 350, "log10_per_second": {"r²SCAN+rVV10": 11.8, "HSE06-D3(BJ)": null, "rev-vdW-DF2": null, "RPBE": null, "ωB97M-V": 11.9}}]}]}, "notes": ["Once the gas had left, the ligand moved to another atom, from Ga44 to Ga45.", "The potential also found a route to the products apart with no saddle, whose top it puts at -0.8 eV, so the gas may be able to leave without crossing this one.", "The bond B193–F183 is already made at the path's start, so the reagent is chemically bound there. Any barrier on the way into that adduct is unknown."], "states": {"about": "All of these are r²SCAN+rVV10's, unless a key names another method. An atom's number is its place in the cell, and a bonded neighbour is any atom within about 1.3 times the sum of the covalent radii, which at a saddle can be a mere contact. Energies count from the surface before the step, with any arriving gas far away. An imaginary wavenumber is from DFT's curvature along a direction that the optimiser's model gave, so its size is a lower limit. Stiff vibrations are the harmonic ones above 1300 cm⁻¹, of the atoms around the reacting bonds alone. A slab's gap and edges are those of the whole thin slab at its k-points, surface states and underside included, so they aren't the material's own. Where a molecule has no bound empty level, its LUMO is a state of its box. The dipole is the whole cell's, and is positive where its positive end is on top. A bond is called parted once it's over a fifth longer than at first, so its atoms can still be bonded neighbours.", "in_order": [{"state": "the surface before the step", "is": "a minimum", "bonded_neighbours_Å": {"Ga44": "F173 1.83, F96 1.84, F172 1.84, F171 1.85, F175 1.85", "F183": "Ga45 1.74"}, "bader_charges_e": {"Ga44": 2.23, "F183": -0.72}, "gap_eV": {"r²SCAN+rVV10": 4.49, "HSE06-D3(BJ)": 6.03}, "band_edges_from_the_vacuum_eV": {"r²SCAN+rVV10": {"highest_filled": -10.25, "lowest_empty": -5.76}, "HSE06-D3(BJ)": {"highest_filled": -11.43, "lowest_empty": -5.4}}, "dipole_e_Å": 0.0}, {"state": "the arriving gas", "is": "a molecule of BCl₃", "lengths_Å": {"B193–Cl196": 1.74}, "bonded_neighbours_Å": {"B193": "Cl194 1.74, Cl195 1.74, Cl196 1.74", "Cl196": "B193 1.74"}, "bader_charges_e": {"B193": 2.12, "Cl196": -0.71}, "homo_lumo_gap_eV": {"r²SCAN+rVV10": 5.6, "HSE06-D3(BJ)": 6.52}}, {"state": "the path's start", "is": "a minimum", "energy_eV": -1.16, "lengths_Å": {"Cl196–Ga44": 2.31, "B193–F183": 1.49, "B193–Cl196": 2.02}, "bonded_neighbours_Å": {"Ga44": "F96 1.87, F172 1.88, F171 1.88, F173 1.92, F175 1.94, Cl196 2.31", "F183": "B193 1.49, Ga45 1.91", "B193": "F183 1.49, Cl195 1.77, Cl194 1.77, Cl196 2.02", "Cl196": "B193 2.02, Ga44 2.31"}, "bader_charges_e": {"Ga44": 2.16, "F183": -0.83, "B193": 2.17, "Cl196": -0.57, "sum over the atoms from the gas": 0.2}, "gap_eV": {"r²SCAN+rVV10": 2.78, "HSE06-D3(BJ)": 3.81}, "dipole_e_Å": 0.12}, {"state": "the saddle", "is": "a saddle", "energy_eV": -0.99, "lengths_Å": {"Cl196–Ga44": 2.17, "B193–F183": 1.37, "B193–Cl196": 3.18}, "angles_deg": {"B193–Cl196–Ga44": 110, "Cl196–B193–F183": 71}, "imaginary_wavenumber_per_cm": 30, "bonded_neighbours_Å": {"Ga44": "F172 1.89, F96 1.91, F171 1.91, F173 1.97, F175 2.00, Cl196 2.17", "F183": "B193 1.37, Ga45 2.08", "B193": "F183 1.37, Cl195 1.71, Cl194 1.73", "Cl196": "Ga44 2.17"}, "bader_charges_e": {"Ga44": 2.12, "F183": -0.85, "B193": 2.26, "Cl196": -0.59}, "gap_eV": {"r²SCAN+rVV10": 3.02, "HSE06-D3(BJ)": 4.07}, "dipole_e_Å": 0.64}, {"state": "the path's end", "is": "a minimum", "energy_eV": -1.08, "lengths_Å": {"Cl196–Ga44": 2.16, "B193–F183": 1.35, "B193–Cl196": 3.65}, "bonded_neighbours_Å": {"Ga44": "F172 1.89, F96 1.91, F171 1.92, F173 1.98, F175 2.00, Cl196 2.16", "F183": "B193 1.35, Ga45 2.12", "B193": "F183 1.35, Cl195 1.70, Cl194 1.75", "Cl196": "Ga44 2.16"}, "bader_charges_e": {"Ga44": 2.11, "F183": -0.84, "B193": 2.26, "Cl196": -0.59}, "gap_eV": {"r²SCAN+rVV10": 2.9, "HSE06-D3(BJ)": 3.96}, "dipole_e_Å": 0.77, "other_bonds_since_the_reactants": "Ga16–Cl194 formed, and Ga45–F183 parted"}, {"state": "the surface after the step", "is": "a minimum", "lengths_Å": {"Cl196–Ga44": 3.88}, "bonded_neighbours_Å": {"Ga44": "F173 1.83, F96 1.84, F172 1.84, F171 1.84, F175 1.85", "Cl196": "Ga45 2.13"}, "bader_charges_e": {"Ga44": 2.22, "Cl196": -0.56}, "gap_eV": {"r²SCAN+rVV10": 3.32, "HSE06-D3(BJ)": 4.38}, "band_edges_from_the_vacuum_eV": {"r²SCAN+rVV10": {"highest_filled": -9.01, "lowest_empty": -5.69}, "HSE06-D3(BJ)": {"highest_filled": -9.7, "lowest_empty": -5.32}}, "dipole_e_Å": 0.09, "other_bonds_since_the_reactants": "Ga45–Cl196 formed"}, {"state": "the leaving gas", "is": "a molecule of BCl₂F", "lengths_Å": {"B193–F183": 1.31}, "stiff_vibrations_per_cm": [1323], "bonded_neighbours_Å": {"F183": "B193 1.31", "B193": "F183 1.31, Cl194 1.74, Cl195 1.74"}, "bader_charges_e": {"F183": -0.84, "B193": 2.27}, "homo_lumo_gap_eV": {"r²SCAN+rVV10": 6.59, "HSE06-D3(BJ)": 7.53}}]}, "structures": {"about": "Positions in Å of the reacting groups and the atoms that hold them, with the vacuum along +z. The minima and saddles are r²SCAN+rVV10's. The slab is periodic in its plane, so two bonded atoms may be printed a cell apart.", "the path's start": "Ga16 -2.65 4.23 14.71; Ga44 1.22 7.71 14.96; Ga45 1.03 4.15 14.97; F96 -0.57 7.30 15.30; F171 3.00 8.07 14.45; F172 0.95 9.52 15.38; F173 0.71 8.06 13.14; F175 1.50 5.86 14.45; F183 0.80 4.62 16.81; B193 0.74 5.63 17.90; Cl194 -0.96 6.08 18.16; Cl195 1.70 5.06 19.27; Cl196 1.78 7.18 17.14", "the saddle": "Ga16 -2.64 4.23 14.73; Ga44 1.23 7.72 15.07; Ga45 1.05 4.11 14.92; F96 -0.61 7.27 15.29; F171 3.00 8.07 14.43; F172 0.88 9.56 15.33; F173 0.74 8.01 13.18; F175 1.49 5.82 14.49; F183 0.86 4.35 16.98; B193 0.11 4.67 18.08; Cl194 -1.60 4.78 17.87; Cl195 0.92 4.77 19.58; Cl196 1.70 7.27 17.14", "the path's end": "Ga16 -2.62 4.21 14.77; Ga44 1.26 7.73 15.06; Ga45 1.04 4.13 14.85; F96 -0.58 7.26 15.30; F171 3.02 8.11 14.41; F172 0.87 9.57 15.32; F173 0.74 8.02 13.18; F175 1.52 5.84 14.46; F183 0.59 4.52 16.89; B193 -0.36 4.45 17.86; Cl194 -1.93 3.81 17.44; Cl195 0.07 4.89 19.45; Cl196 1.79 7.29 17.11", "the deeper bound state": "Ga29 -2.09 11.26 14.95; Ga44 1.20 7.79 14.66; Ga45 0.96 4.22 15.14; F96 -0.47 7.32 15.35; F171 2.99 8.12 14.39; F172 1.03 9.44 15.45; F173 0.58 8.18 12.98; F175 1.56 5.99 14.50; F177 -2.44 8.13 16.84; F183 -4.06 9.56 17.59; B193 -2.78 9.23 17.78; Cl194 -2.23 8.81 19.41; Cl195 -1.59 10.73 17.15; Cl196 0.51 4.84 17.14"}, "notes_on_the_results": {"doubts": ["At the saddle none of the step's own bonds is clearly forming or breaking: each is either well beyond a bond's length or little changed by the unstable mode, in which Cl194 moves most. So it's either a very loose saddle or that of another motion on the way, such as a group's turning. Values that rest on it are this path's, and a better path may lie lower.", "The scan of the way into the adduct rose to about the highest given state's energy or above, and the way in from beyond its end wasn't calculated. So a higher saddle further out isn't ruled out."]}, "run_times": ["search for a molecule's low forms with the learned potential OrbMol-v2, 2 runs (4 atoms): 10 to 11 s each on 8 vCPUs (AMD EPYC).", "search for the step's paths with the learned potential PET-MAD and D3(BJ) (196 atoms): 7,086 s on 16 vCPUs (Intel Xeon).", "r²SCAN+rVV10 relaxation, with the learned potential PET-MAD choosing the steps, 11 runs (192 to 196 atoms): 59 to 617 s each on 16 vCPUs (AMD EPYC, Intel Xeon).", "r²SCAN+rVV10 single point, with a search for lower electronic states, 14 runs (192 to 196 atoms): 102 to 311 s each on 16 vCPUs (AMD EPYC, Intel Xeon).", "r²SCAN+rVV10 relaxation of a molecule in the DFT code, with the learned potential PET-MAD choosing the steps, 3 runs (4 atoms): 17 to 20 s each on 8 vCPUs (AMD EPYC, Intel Xeon).", "r²SCAN+rVV10 single point of a molecule in the DFT code, with a search for lower electronic states, 5 runs (4 atoms): 17 to 38 s each on 8 vCPUs (AMD EPYC, Intel Xeon).", "r²SCAN+rVV10 search for saddles and their ends in the DFT code, with the learned potential PET-MAD choosing the steps, 2 runs (196 atoms): 1,377 to 3,411 s each on 16 vCPUs (Intel Xeon).", "rev-vdW-DF2 single point of a molecule in the DFT code, with a search for lower electronic states, 4 runs (4 atoms): 12 to 36 s each on 8 vCPUs (AMD EPYC).", "RPBE single point of a molecule in the DFT code, with a search for lower electronic states, 4 runs (4 atoms): 7 to 18 s each on 8 vCPUs (AMD EPYC).", "HSE06-D3(BJ) single point of a molecule in the DFT code, with a search for lower electronic states, 4 runs (4 atoms): 13 to 36 s each on 8 vCPUs (AMD EPYC).", "ωB97M-V single point of a molecule in the DFT code, with a search for lower electronic states, 4 runs (4 atoms): 33 to 93 s each on 8 vCPUs (AMD EPYC).", "rev-vdW-DF2 single point, with a search for lower electronic states, 4 runs (192 to 196 atoms): 66 to 143 s each on 16 vCPUs (AMD EPYC).", "RPBE single point, with a search for lower electronic states, 4 runs (192 to 196 atoms): 50 to 187 s each on 16 vCPUs (AMD EPYC, Intel Xeon).", "HSE06-D3(BJ) single point, with a search for lower electronic states, 3 runs (192 atoms): 19 to 21 s each on one H200.", "ωB97M-V single point, with a search for lower electronic states, 3 runs (192 atoms): 53 to 58 s each on one H200.", "rev-vdW-DF2 single points on 4 structures in the DFT code, with a search for lower electronic states (196 atoms): 454 s on 16 vCPUs (AMD EPYC).", "RPBE single points on 4 structures in the DFT code, with a search for lower electronic states (196 atoms): 565 s on 16 vCPUs (Intel Xeon).", "HSE06-D3(BJ) single points on 4 structures in the DFT code, with a search for lower electronic states (196 atoms): 85 s on one H200.", "ωB97M-V single points on 4 structures in the DFT code, with a search for lower electronic states (196 atoms): 203 s on one H200.", "r²SCAN+rVV10 force constants by finite differences in the DFT code, 5 runs (192 to 196 atoms): 720 to 3,061 s each on 16 vCPUs (AMD EPYC, Intel Xeon).", "r²SCAN+rVV10 force constants by finite differences in the DFT code, 2 runs (4 atoms): 57 to 79 s each on 8 vCPUs (AMD EPYC).", "search for bound states with the learned potential PET-MAD and D3(BJ) (196 atoms): 415 s on 16 vCPUs (AMD EPYC).", "HSE06-D3(BJ) single point, with a search for lower electronic states (196 atoms): 32 s on one H100.", "ωB97M-V single point, with a search for lower electronic states (196 atoms): 63 s on one H100.", "search for low forms with the learned potential PET-MAD and D3(BJ) (192 atoms): 2,413 s on 16 vCPUs (AMD EPYC).", "r²SCAN+rVV10 relaxation of a molecule in the DFT code, with the learned potential OrbMol-v2 choosing the steps, 2 runs (4 atoms): 14 to 22 s each on 16 vCPUs (AMD EPYC)."]}